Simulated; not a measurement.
{"formula": "Zr2Mn3Fe", "space_group": "Ama2", "property": "magnetic moments under pressure", "method": {"name": "r²SCAN, from cells of slightly less and more volume with the shape and atoms relaxed, at 0 K", "program": "dft", "known_error": "In our tests of r²SCAN on three strongly magnetic metals, the net moment's fall with pressure was within 12% of the measured one in two of them, but three times too small in YFe₂, and in 29 crystals whose d ln m/d ln V was 1 or more, another meta-GGA found no magnetic order in half, and typically differed by a factor of two in the rest."}, "notes": ["r²SCAN can give V, Cr or Mn moments that are too large, or that the real metal lacks, and may then make it far too soft. In one test, on ten metals in which a third or more of the atoms were of those elements and had at least 1 μB, three bulk moduli were 24 to 43% below the measured ones, and the rest within 18%.", "The remaining notes are on the crystal's structure and ground state.", "r²SCAN puts the magnetic metals Cr, Fe and Co too low in energy beside many of their compounds, so one that has been made can seem unstable, most of all where that element is among its competing phases.", "A non-collinear magnetic order, of which none was calculated, may be lower.", "r²SCAN can give a metal moments that are too large, or that the real one lacks, and can choose the wrong order.", "r²SCAN's large moments on Mn made several metals' volumes over 5% too large in our tests."], "caution": "The crystal's structure or ground state is in some doubt; see the notes after the results.", "structure": {"cell": {"a": 8.479, "b": 8.976, "c": 5.057}, "sites": [["Zr", "8c", 0.0617, 0.1693, 0], ["Mn", "4b", 0.25, 0.1681, 0.4876], ["Mn", "4b", 0.25, 0.4171, 0.7046], ["Mn", "4b", 0.25, 0.421, 0.212], ["Fe", "4a", 0, 0, 0.4728]], "relaxed_in": "r²SCAN", "starting_structure": "a calculated one from the Alexandria database"}, "values": {"log_moment_slope_with_log_volume": 1.44, "hydrostatic_bulk_modulus_GPa": 85.1}, "ground_state": {"method": "r²SCAN", "program": "dft", "energy_above_hull_meV_per_atom": 70, "magnetic_order": "antiferromagnetic"}, "notes_on_the_results": {"notes": ["With 2% less and more volume (steps of 0.02 in ln V), and the shape and atoms relaxed, in the same magnetic order, the pressure changes by +1.77 and −1.63 GPa, which is a bulk modulus of 85.1 GPa. Each 1% of volume changes a by 0.36%, b by 0.29% and c by 0.35%.", "The integral of the spin density's size, which is 2.29 μB per atom, changes by −2.94% when squeezed and by +2.83% when stretched, so d ln m/d ln V is 1.44.", "The remaining notes are on the crystal's structure and ground state.", "The crystal's relaxation began in space group P6_3/mmc with 12 atoms in the primitive cell, and didn't keep that symmetry.", "Against the structure on which the magnetic orders were first compared, the lowest one's relaxation strains the crystal by up to 3.4% and shifts atoms by up to 0.14 Å."]}, "run_times": {"this_property": ["r²SCAN relaxation in a fixed cell, 6 runs (24 atoms, 224 k-points, spin-polarised): from 4.0 min to 5.6 min (both of those: 5 steps) on 16 vCPUs (Intel Xeon), summing to 27 min."]}}